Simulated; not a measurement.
{"formula": "Ca2RhCu3", "space_group": "R-3m", "property": "dilute substitutional solute", "of": {"solute": "Co"}, "method": {"name": "r²SCAN supercell, relaxed in a fixed cell and corrected for its strain", "program": "dft", "known_error": "In pure non-magnetic metals, plain r²SCAN missed 22 measured heats of solution by 0.13 eV on average and up to 0.5, 32 changes of volume by 0.6 Å³ and up to 3.8, with transition metals' the worst, and 18 bindings with a vacancy by 0.07 eV and up to 0.2, and all three heats at saturation were 0.3 to 0.7 eV too high; no compound was checked."}, "notes": ["One atom of Co took the place of one of Cu or Rh or Ca in a supercell of 48 atoms that repeats every 10.2 Å, and the atoms were relaxed in the fixed cell. Each of three unlike sites was calculated."], "caution": "Some of these results are doubtful; see the notes after them.", "values": {"replaces": "Cu", "heat_of_solution_from_its_element_eV": 0.44, "chemical_potential_of_the_replaced_atom_for_that_heat_from_its_element_eV": -0.16, "heat_of_solution_at_saturation_eV": 0.44, "change_of_volume_Å3_per_solute_atom": 0.3, "solute_moment_μB": 1.8}, "structure": {"cell": {"a": 5.119, "c": 13.334}, "sites": [["Ca", "6c", 0, 0, 0.3741], ["Rh", "3a", 0, 0, 0], ["Cu", "9d", 0.5, 0, 0.5]], "relaxed_in": "r²SCAN", "starting_structure": "a calculated one from the Alexandria database"}, "ground_state": {"method": "r²SCAN", "program": "dft", "energy_above_hull_meV_per_atom": 0, "magnetic_order": "none"}, "notes_on_the_results": {"notes": ["Those differ slightly, which adds to the error of any difference between the runs, and can by itself fail a check.", "Its heat of solution on Cu is 0.44 eV, counted from ferromagnetic fcc Co (space group Fm-3m, lower in r²SCAN than its usual form). That is for the growth of the host that favours the solute most, with a chemical potential, counted from the element at 0 K, of −0.16 eV for Cu, in equilibrium with solid Ca₅Rh₂ from Alexandria and solid CaRhCu from Alexandria. The heat would be 0.86 eV on Rh and 1.23 eV on Ca, in the growth that favours each. So those differences needn't be site preferences. The Co prefers the site of Cu to that of Rh by 0.72 eV where the host is grown poorest in Cu, the site of Cu to that of Rh by 0.38 eV where it is poorest in Rh, and the site of Cu to that of Ca by 0.69 eV where it is poorest in Ca. None of the compounds of Co that were calculated would form first in that growth, so the heat at saturation is the same. The higher the heat at saturation, the less dissolves. r²SCAN puts the magnetic metal Co too low in energy beside many of its compounds, so a heat that is counted from it may be some tenths of an eV too high, above all where the solute loses its moment.", "With the Co on Cu, relaxing moves the nearest atoms: 4 Cu by under 0.01 Å; 2 Rh by 0.06 Å inwards; 4 Ca by under 0.01 Å. The Co stays on the site, and as nearest neighbours has 4 Cu at 2.56 Å, 2 Rh at 2.61 Å and 4 Ca at 3.06 Å. By the cell's stress and the host's bulk modulus, each atom of Co would swell the crystal by 0.3 Å³, or 2% of a mean atom's volume. The Co has a moment of 1.79 μB. A real solute's may fluctuate or be screened, which this calculation can't show, and its size and heat depend on it. The cell has a net moment of 1.64 μB, along the solute's. The host's largest moments, up to 0.12 μB, are on 2 Rh at 2.7 Å from the solute's site.", "On Rh the Co would change the volume by +0.4 Å³, has a moment of 1.70 μB, and has 6 Cu at 2.62 Å and 6 Ca at 3.05 Å. On Ca it would change the volume by −11.5 Å³, has a moment of 1.97 μB, and has 9 Cu at 2.73 to 3.58 Å, 4 Ca at 2.91 to 3.09 Å and 3 Rh at 2.98 to 3.16 Å.", "No site between the atoms was calculated. Each cell was relaxed again after the Co had been pushed 0.3 Å off its place, so that no symmetry could hold it. That lowered the cell's energy by 0.24 eV for the lone Co on Ca, and the results above are for that form. A lower form may still have been missed. Zero-point motion and the entropy of vibrations are left out."]}, "run_times": {"this_property": ["Choice of a supercell: 3 s on 16 vCPUs (AMD EPYC).", "r²SCAN single point, 3 runs (6 atoms, 12×12×12 k-mesh): 22 to 25 s each on 4 vCPUs (Intel Xeon), summing to 69 s.", "r²SCAN single point, 6 runs (48 atoms, spin-polarised): from 36 s (25 k-points) to 41 min (6×6×6 k-mesh) on 16 vCPUs (Intel Xeon), summing to 60 min.", "r²SCAN relaxation in a fixed cell, 12 runs (48 atoms, 25 k-points): from 16 s (4 steps) to 12 min (spin-polarised, 5 steps) on 16 vCPUs, summing to 36 min.", "r²SCAN single point, 2 runs (48 atoms, spin-polarised): 4.1 min (25 k-points) and 40 min (6×6×6 k-mesh) on 16 vCPUs (Intel Xeon).", "r²SCAN relaxation in a fixed cell (48 atoms, 25 k-points, spin-polarised, 5 steps): 11 min on 16 vCPUs (Intel Xeon).", "Together these used 40 vCPU-hours.", "Its runs, timed or not, include those on the perfect crystal, but not any shared ones behind its elements' energies and its competing phases."]}}